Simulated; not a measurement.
{"property": "hyperfine couplings of a paramagnetic defect, as ESR and ENDOR would see them", "host": "crystalline InGaZnO₄, with Ga and Zn ordered in rows", "formula": "InGaZnO4", "defect": "Zn on a site of Ga next to Zn on a site of Ga", "symbol": "Zn_Ga–Zn_Ga", "charge": -1, "spin_S": "1/2", "method": "Every coupling is calculated by DFT, and not measured, in the plane-wave PAW program VASP 6.6.1 (a patched build), with the tensors as in Szász, Hornos, Marsman and Gali (Phys. Rev. B 88, 075202). Each is under its method's name: the screened hybrid HSE06; DD-PBE0, an unscreened hybrid with a share of 1/ε∞ = 0.247 of exact exchange (with ε∞ from r²SCAN in our DFT code); the meta-GGA r²SCAN; or the GGA PBEsol. With less exact exchange a trapped carrier tends to spread further. The cell has 168 sites, on r²SCAN's lattice from our DFT code, with the Γ point alone, a cutoff of 405 eV and the PAW files Ga_d_GW, In_d, O and Zn_GW. The starting structure and the spin came from an earlier search over sites, shapes and spins, in r²SCAN and HSE06 in our DFT code. HSE06 relaxed it at that spin, aiming at forces under 0.05 eV/Å. Each method was then made self-consistent at that one structure and spin, from HSE06's orbitals. The contact term includes VASP's perturbative term for the core's polarisation at O, which VASP finds with a GGA's potential in every method. It leaves out the frozen core's polarisation at Ga, In and Zn. The calculation is scalar-relativistic, with no spin–orbit coupling, and so has no g shift and no orbital term. It has no vibrations either. Nuclear spins, moments and abundances are from EasySpin's table, after Stone (IAEA INDC(NDS)-0658 and 0650). For Zn the quadrupole moment is from Stone's later table (INDC(NDS)-0833).", "lab_check": "For nuclei other than transition-metal guests' own, the method passed its check against 73 measured couplings of 45 centres: HSE06's median error in a coupling's size was 7%, with 65 within 30%. DD-PBE0's was 7%, r²SCAN's 10% and PBEsol's 19%. HSE06's median error in 16 measured quadrupole couplings' sizes was 8%, and 58 of 71 centres had the point group of their source's model. Signs weren't checked, and many of the measured values were read from abstracts or from others' tables. Another 8 measured centres have no finished calculation.", "known_error": "In tests in HSE06 on a few centres, the largest coupling of the atom with the most spin changed by up to 7% in a cell twice as large (5 centres, in SiC, AlN, Si₃N₄ and HfO₂), by up to 3% with a higher cutoff and finer grids (9 centres), and by under 1% when relaxed further (10). In the first two of those tests, weaker couplings changed by up to 11% and 6%. All of those were at the Γ point. For five more centres in smaller cells of InGaZnO₄, In₂O₃ and ZnO, three of them at a mean-value point, the higher cutoff and finer grids changed none by over 4%. In narrower gaps the spin reaches further, and the errors are larger: for Se⁺ in Si, in PBEsol, 512 sites on a mesh changed the nearest Si's coupling by about 20%, and a weaker one by over a factor of two. Each PAW file was tested on a few small radicals or free ions, against all-electron X2C in PySCF in the same functional, with the coupling's operator by our own code. Each isotope below has VASP's error in a for the worst test with s-like spin, and for the worst with pure p or d spin, whose a comes from polarisation alone, where there was such a test. Those errors are percentages of the all-electron HSE06 value, and a positive one lies on the side away from zero. With p or d spin, much of r²SCAN's and PBEsol's difference from HSE06 in a is this error in the core's treatment, so b and the atoms' spins compare the functionals more fairly. The field gradients weren't tested in that way. Quadrupole couplings of B, Zn, Ga, Ge and In may be somewhat off. Searching 61 defects again, with three times the random moves, found a lower state at 7 of their 183 stable charges (4%).", "definitions": "Couplings are for H = S·A·I, with the state's whole spin S, and include the sign of the isotope's magnetic moment. The isotropic part a is the contact term. The axial part b is half of the dipolar principal value of largest size, so an axial tensor has a + 2b along its axis and a − b across it. At g = 2, 28.0 MHz splits a line by 1 mT. Vzz is the electric field gradient's principal value of largest size, and η is |Vxx − Vyy|/|Vzz|. In the methods other than HSE06, b and Vzz are from the principal values whose axes lie nearest to HSE06's. An atom's spin is the net spin, in electrons, of all the space that is nearer to it than to any other atom, so a vacancy's is shared among its neighbours. The parts by angular momentum are those within its PAW sphere, which misses much of a diffuse orbital and can take in some of a neighbour's. Places are in Å from the defect's middle. They and the axes are in the Cartesian frame of the primitive cell below. A small v is a vacancy.", "structure_in_HSE06": {"in_words": "One Zn lies on a 5-fold site of Ga, with 5 O at 1.96 to 2.28 Å. One Zn lies on a 5-fold site of Ga, with 5 O at 1.96 to 2.27 Å. Those two atoms are 3.50 Å apart.", "atoms_as_element_x_y_z_spin": ["Zn -0.87 1.52 0.00 0.00", "Zn 0.87 -1.52 0.00 0.00", "O 2.48 -0.48 -0.43 0.00", "O 0.83 2.39 -0.42 0.00", "O -2.59 2.45 -0.31 0.00", "O 0.84 -3.47 -0.31 0.00", "O 0.76 -1.45 1.99 0.02", "O -0.88 1.39 2.00 0.02", "O -0.90 -0.52 -0.20 0.81", "O 0.77 -1.42 -2.27 0.03", "O -0.84 1.38 -2.27 0.03"]}, "spin_on_all_atoms_by_element": {"HSE06": {"Ga": 0.0, "In": 0.0, "O": 0.99, "Zn": 0.01}, "DD-PBE0": {"Ga": 0.0, "In": 0.0, "O": 0.99, "Zn": 0.01}, "r²SCAN": {"Ga": 0.0, "In": 0.0, "O": 0.94, "Zn": 0.06}, "PBEsol": {"Ga": 0.0, "In": 0.0, "O": 0.9, "Zn": 0.11}}, "isotopes": {"⁶⁷Zn": {"I": "5/2", "γ/2π_MHz/T": 2.669, "Q_barn": 0.122, "natural_abundance_percent": 4.1, "tests_on_radicals": {"with s-like spin": {"all_electron_a_in_HSE06_MHz": 577, "VASP's_error_percent": {"HSE06": -2, "r²SCAN": -1, "PBEsol": 0}}, "VASP's_error_in_b_in_HSE06_percent": 3}}, "¹⁷O": {"I": "5/2", "γ/2π_MHz/T": -5.774, "Q_barn": -0.0256, "natural_abundance_percent": 0.038, "tests_on_radicals": {"with s-like spin": {"all_electron_a_in_HSE06_MHz": -275, "VASP's_error_percent": {"HSE06": 3, "r²SCAN": 15, "PBEsol": 6}}, "with pure p spin": {"all_electron_a_in_HSE06_MHz": -58.8, "VASP's_error_percent": {"HSE06": 5, "r²SCAN": 69, "PBEsol": 19}}, "VASP's_error_in_b_in_HSE06_percent": 2}}, "¹¹⁵In": {"I": "9/2", "γ/2π_MHz/T": 9.386, "Q_barn": 0.77, "natural_abundance_percent": 95.71, "tests_on_radicals": {"with s-like spin": {"all_electron_a_in_HSE06_MHz": 3007, "VASP's_error_percent": {"HSE06": -3, "r²SCAN": 0, "PBEsol": 1}}, "with pure p spin": {"all_electron_a_in_HSE06_MHz": -489, "VASP's_error_percent": {"HSE06": -3, "r²SCAN": 2, "PBEsol": -2}}, "VASP's_error_in_b_in_HSE06_percent": 0}}, "⁶⁹Ga": {"I": "3/2", "γ/2π_MHz/T": 10.248, "Q_barn": 0.171, "natural_abundance_percent": 60.108, "tests_on_radicals": {"with s-like spin": {"all_electron_a_in_HSE06_MHz": 1783, "VASP's_error_percent": {"HSE06": -1, "r²SCAN": -3, "PBEsol": 0}}, "with pure p spin": {"all_electron_a_in_HSE06_MHz": -310, "VASP's_error_percent": {"HSE06": 22, "r²SCAN": 31, "PBEsol": 5}}, "VASP's_error_in_b_in_HSE06_percent": -2}}}, "about_the_shells": "No symmetry was imposed on the runs. The approximate point group has those of the crystal's operations that keep the nearby atoms within 0.07 Å (0.2 Å in a flexible network, if its bonds match), and the main spins and their couplings within 15%, in HSE06 or on a mesh if one was run. Spins and tensors are averaged over it, since the supercell and its k-point often have less symmetry than the defect. Where they split like nuclei by more than that, the group found is too low. A shell is the nuclei of one element that lie about as far from the defect's middle and whose principal values match within about 5% of the largest, by symmetry or by chance. Its values are their mean, and its place, neighbours and axis are those of one of them. Only the defect's own atoms, those with the most spin and the most strongly coupled are given, and none that lies nearly as close to the defect's image in the next cell. The values are for one frozen structure, whose spin can be gathered on fewer atoms than ESR finds. A real centre that hops or tunnels between like distortions shows their average, and one on another of the host's sites may differ.", "approximate_point_group": "Cs", "shells": [{"nucleus": "⁶⁷Zn", "count": 2, "role": "the defect's own", "place_Å": "-0.87 1.52 0.00", "from_the_nearest_atom_with_the_most_spin_Å": 2.04, "neighbours": "4 O at 1.96 to 2.04 Å", "spin_on_each_atom": {"HSE06": -0.003, "DD-PBE0": -0.003, "r²SCAN": 0.002, "PBEsol": 0.008}, "spin_in_its_sphere_in_HSE06": {"s": -0.003, "p": -0.005, "d": 0.005}, "isotropic_a_MHz": {"HSE06": -12.8, "DD-PBE0": -12.7, "r²SCAN": -13.0, "PBEsol": -11.7}, "axial_b_MHz": {"HSE06": -0.57, "DD-PBE0": -0.57, "r²SCAN": -0.9, "PBEsol": -1.15}, "principal_values_in_HSE06_MHz": [-14.0, -12.5, -12.1], "axis_of_b_in_HSE06": "0.99 -0.09 0.09", "quadrupole_coupling_eQVzz/h_MHz": {"HSE06": 11.0, "DD-PBE0": 11.0, "r²SCAN": 9.61, "PBEsol": 8.29}, "η_in_HSE06": 0.52}, {"nucleus": "¹⁷O", "count": 1, "role": "the one with the most spin in HSE06", "place_Å": "-0.90 -0.52 -0.20", "neighbours": "3 Zn at 2.00 to 2.04 Å", "spin_on_each_atom": {"HSE06": 0.814, "DD-PBE0": 0.816, "r²SCAN": 0.656, "PBEsol": 0.484}, "spin_in_its_sphere_in_HSE06": {"s": 0.013, "p": 0.662}, "isotropic_a_MHz": {"HSE06": -53.4, "DD-PBE0": -52.8, "r²SCAN": -88.0, "PBEsol": -23.9}, "core's_part_of_a_in_HSE06_MHz": 106, "axial_b_MHz": {"HSE06": -122, "DD-PBE0": -123, "r²SCAN": -100.0, "PBEsol": -71.7}, "principal_values_in_HSE06_MHz": [-298, 69.1, 68.9], "axis_of_b_in_HSE06": "-0.07 -0.04 1.00", "quadrupole_coupling_eQVzz/h_MHz": {"HSE06": -13.4, "DD-PBE0": -13.4, "r²SCAN": -9.92, "PBEsol": -6.0}, "η_in_HSE06": 0.02}, {"nucleus": "⁶⁷Zn", "count": 1, "place_Å": "-0.90 -0.52 -2.66", "from_the_nearest_atom_with_the_most_spin_Å": 2.46, "neighbours": "4 O at 1.94 to 2.00 Å", "spin_on_each_atom": {"HSE06": 0.015, "DD-PBE0": 0.015, "r²SCAN": 0.034, "PBEsol": 0.046}, "spin_in_its_sphere_in_HSE06": {"s": -0.006, "p": -0.006, "d": 0.027}, "isotropic_a_MHz": {"HSE06": -24.3, "DD-PBE0": -24.1, "r²SCAN": -26.7, "PBEsol": -16.8}, "axial_b_MHz": {"HSE06": 2.95, "DD-PBE0": 2.95, "r²SCAN": 5.06, "PBEsol": 6.03}, "principal_values_in_HSE06_MHz": [-27.2, -27.2, -18.4], "axis_of_b_in_HSE06": "-0.07 -0.04 1.00", "quadrupole_coupling_eQVzz/h_MHz": {"HSE06": 9.26, "DD-PBE0": 9.27, "r²SCAN": 11.0, "PBEsol": 11.3}, "η_in_HSE06": 0.18}, {"nucleus": "⁶⁷Zn", "count": 1, "place_Å": "-2.61 -1.51 0.03", "from_the_nearest_atom_with_the_most_spin_Å": 2.0, "neighbours": "4 O at 1.96 to 2.00 Å", "spin_on_each_atom": {"HSE06": 0.002, "DD-PBE0": 0.002, "r²SCAN": 0.011, "PBEsol": 0.017}, "spin_in_its_sphere_in_HSE06": {"s": -0.004, "p": -0.006, "d": 0.011}, "isotropic_a_MHz": {"HSE06": -17.6, "DD-PBE0": -17.4, "r²SCAN": -19.0, "PBEsol": -15.1}, "axial_b_MHz": {"HSE06": -1.26, "DD-PBE0": -1.27, "r²SCAN": -2.19, "PBEsol": -2.45}, "principal_values_in_HSE06_MHz": [-20.1, -16.5, -16.1], "axis_of_b_in_HSE06": "-0.50 0.87 0.00", "quadrupole_coupling_eQVzz/h_MHz": {"HSE06": 8.59, "DD-PBE0": 8.63, "r²SCAN": 8.24, "PBEsol": 7.77}, "η_in_HSE06": 0.18}, {"nucleus": "¹⁷O", "count": 2, "place_Å": "-0.84 1.38 -2.27", "from_the_nearest_atom_with_the_most_spin_Å": 2.81, "neighbours": "1 Ga at 1.88 Å and 2 Zn at 1.94 to 1.97 Å", "spin_on_each_atom": {"HSE06": 0.034, "DD-PBE0": 0.034, "r²SCAN": 0.037, "PBEsol": 0.036}, "spin_in_its_sphere_in_HSE06": {"s": 0.001, "p": 0.032}, "isotropic_a_MHz": {"HSE06": -5.01, "DD-PBE0": -5.03, "r²SCAN": -3.32, "PBEsol": 0.88}, "core's_part_of_a_in_HSE06_MHz": 5.2, "axial_b_MHz": {"HSE06": -6.4, "DD-PBE0": -6.36, "r²SCAN": -6.79, "PBEsol": -6.15}, "principal_values_in_HSE06_MHz": [-17.8, 1.39, 1.37], "axis_of_b_in_HSE06": "-0.01 0.88 -0.47", "quadrupole_coupling_eQVzz/h_MHz": {"HSE06": 3.92, "DD-PBE0": 3.93, "r²SCAN": 4.09, "PBEsol": 4.13}, "η_in_HSE06": 0.61}, {"nucleus": "¹⁷O", "count": 1, "place_Å": "-2.50 -1.44 2.00", "from_the_nearest_atom_with_the_most_spin_Å": 2.87, "neighbours": "1 Zn at 1.98 Å and 3 In at 2.17 Å", "spin_on_each_atom": {"HSE06": 0.031, "DD-PBE0": 0.031, "r²SCAN": 0.048, "PBEsol": 0.053}, "spin_in_its_sphere_in_HSE06": {"s": 0.001, "p": 0.03}, "isotropic_a_MHz": {"HSE06": -5.4, "DD-PBE0": -5.43, "r²SCAN": -8.58, "PBEsol": -5.09}, "core's_part_of_a_in_HSE06_MHz": 4.88, "axial_b_MHz": {"HSE06": -5.91, "DD-PBE0": -5.88, "r²SCAN": -8.44, "PBEsol": -8.86}, "principal_values_in_HSE06_MHz": [-17.2, 0.55, 0.47], "axis_of_b_in_HSE06": "-0.48 -0.28 0.84", "quadrupole_coupling_eQVzz/h_MHz": {"HSE06": -0.26, "DD-PBE0": -0.25, "r²SCAN": -0.52, "PBEsol": -0.67}, "η_in_HSE06": 0.17}, {"nucleus": "¹¹⁵In", "count": 1, "place_Å": "-0.87 -0.50 3.08", "from_the_nearest_atom_with_the_most_spin_Å": 3.28, "neighbours": "6 O at 2.16 to 2.21 Å", "spin_on_each_atom": {"HSE06": -0.002, "DD-PBE0": -0.002, "r²SCAN": -0.002, "PBEsol": -0.001}, "spin_in_its_sphere_in_HSE06": {"s": -0.001, "p": -0.001}, "isotropic_a_MHz": {"HSE06": -13.1, "DD-PBE0": -13.0, "r²SCAN": -15.5, "PBEsol": -17.3}, "axial_b_MHz": {"HSE06": -0.07, "DD-PBE0": -0.06, "r²SCAN": -0.09, "PBEsol": 0.14}, "principal_values_in_HSE06_MHz": [-13.3, -13.1, -13.1], "axis_of_b_in_HSE06": "0.43 0.25 0.87", "quadrupole_coupling_eQVzz/h_MHz": {"HSE06": 148, "DD-PBE0": 148, "r²SCAN": 142, "PBEsol": 147}, "η_in_HSE06": 0.33}, {"nucleus": "⁶⁹Ga", "count": 2, "place_Å": "0.76 2.34 -2.45", "from_the_nearest_atom_with_the_most_spin_Å": 4.0, "neighbours": "5 O at 1.88 to 2.03 Å", "spin_on_each_atom": {"HSE06": 0.0, "DD-PBE0": 0.0, "r²SCAN": 0.0, "PBEsol": 0.0}, "spin_in_its_sphere_in_HSE06": {"d": 0.001}, "isotropic_a_MHz": {"HSE06": -6.63, "DD-PBE0": -6.48, "r²SCAN": -8.62, "PBEsol": -6.79}, "axial_b_MHz": {"HSE06": 0.53, "DD-PBE0": 0.53, "r²SCAN": 0.55, "PBEsol": 0.49}, "principal_values_in_HSE06_MHz": [-7.39, -6.92, -5.57], "axis_of_b_in_HSE06": "0.92 0.37 -0.15", "quadrupole_coupling_eQVzz/h_MHz": {"HSE06": -3.69, "DD-PBE0": -3.68, "r²SCAN": -3.36, "PBEsol": -3.16}, "η_in_HSE06": 0.66}], "agreement_between_methods": {"about": "Each is against HSE06. The overlap is 1 − Σ|s − s′|/Σ(|s| + |s′|) over all atoms, and is 1 where their spins are the same. The counts and the mean are over the shells above that have a principal value of 5 MHz or more in HSE06, and the mean is of the changes' sizes, in the principal value whose axis lies nearest to that of HSE06's largest. DD-PBE0 has nearly HSE06's share of exact exchange in this host, so their agreement is little test.", "DD-PBE0": {"overlap_of_the_atoms'_spins": 1.0, "shells_with_the_same_sign_of_a": "8 of 8", "same_strongest_shell": true, "mean_change_in_the_largest_principal_value_percent": 1}, "r²SCAN": {"overlap_of_the_atoms'_spins": 0.84, "shells_with_the_same_sign_of_a": "8 of 8", "same_strongest_shell": true, "mean_change_in_the_largest_principal_value_percent": 18}, "PBEsol": {"overlap_of_the_atoms'_spins": 0.67, "shells_with_the_same_sign_of_a": "7 of 8", "same_strongest_shell": true, "mean_change_in_the_largest_principal_value_percent": 20}}, "host_crystal": {"space_group": "P2/m", "primitive_cell_Å": ["6.6346 0.0248 0.0275", "-1.6479 2.8543 0.0000", "1.6985 0.9806 8.6074"], "supercell_matrix": [[-2, -3, 1], [0, 3, -1], [-1, -3, -1]], "nearest_image_Å": 13.2}, "run_times": ["a rough start in PBEsol or PBEsol+U, an HSE06 relaxation, and the couplings in HSE06 and then in the three other methods, in VASP (168 atoms): 5,585 s on 32 vCPUs (AMD EPYC)."]}